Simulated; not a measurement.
{"formula": "Cu4In3AlSe8", "space_group": "P1", "property": "Bader charges", "method": {"name": "r²SCAN, with Bader's analysis of the density", "program": "our DFT code", "known_error": "In our tests on over 100 crystals, our DFT code's and VASP's mean charges of an element differed by 0.01 e in the median, and by about 0.3 e at most, in perchlorates, where our DFT code's match a calculation with all the electrons."}, "notes": ["Sites are numbered by element in the order of the structure's list, and are given only where an element's atoms differ by 0.05 e or more.", "A Bader charge is not an oxidation state: in a salt it's usually smaller, and in an alloy it also counts how the atoms share the space.", "Our own script averages the atoms' charges, and gives any maximum of the density on a bond between two like atoms of a non-metal or metalloid to those atoms.", "The remaining notes are on the crystal's structure and ground state.", "r²SCAN puts Cu's and Ag's filled d levels too high, so such a compound's gap is typically 0.6 to 1.1 eV too narrow, and can close."], "values": {"mean_charges_e": {"Cu": 0.42, "In": 1.11, "Al": 2.19, "Se": -0.9}, "charges_of_unlike_sites_e": {"Se1": -1.04, "Se2": -0.76, "Se3": -1.04, "Se4": -0.76, "Se5": -0.76, "Se6": -1.04, "Se7": -0.76, "Se8": -1.03}, "mean_basin_volumes_Å3": {"Cu": 15.6, "In": 21.0, "Al": 6.7, "Se": 31.1}}, "structure": {"cell": {"a": 5.749, "b": 7.049, "c": 10.761, "alpha": 90.12, "beta": 74.51, "gamma": 65.94}, "sites": [["Cu", "1a", 0, 0, 0], ["Cu", "1a", 0.1216, 0.1317, 0.6359], ["Cu", "1a", 0.4911, 0.5154, 0.5113], ["Cu", "1a", 0.6203, 0.6337, 0.1257], ["In", "1a", 0.2436, 0.2579, 0.2559], ["In", "1a", 0.3764, 0.3822, 0.8757], ["In", "1a", 0.8658, 0.8826, 0.3855], ["Al", "1a", 0.7485, 0.7571, 0.7556], ["Se", "1a", 0.0646, 0.8212, 0.5824], ["Se", "1a", 0.192, 0.929, 0.1792], ["Se", "1a", 0.3131, 0.0494, 0.815], ["Se", "1a", 0.4141, 0.2142, 0.461], ["Se", "1a", 0.5906, 0.3169, 0.0656], ["Se", "1a", 0.7085, 0.4501, 0.6821], ["Se", "1a", 0.7719, 0.5723, 0.317], ["Se", "1a", 0.912, 0.7076, 0.9435]], "relaxed_in": "r²SCAN", "starting_structure": "a calculated one from the Materials Project"}, "ground_state": {"method": "r²SCAN", "program": "our DFT code", "energy_above_hull_meV_per_atom": 3, "magnetic_order": "none"}, "run_times": {"this_property": ["Our DFT code, r²SCAN single point with Bader charges (16 atoms, 120 k-points): 39 s on 16 vCPUs (AMD EPYC)."]}}